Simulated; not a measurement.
{"formula": "MgCdSe2", "space_group": "P-4m2", "property": "point defect", "of": {"defect": "V on Mg's site"}, "method": {"name": "HSE06 supercell at one k-point, with the atoms held where r²SCAN+rVV10 left them after a search in PBEsol, and corrected for its size", "program": "VASP 6.6.1, with our DFT code for the band gap and the permittivities, and pydefect 0.10.1 for the correction", "known_error": "Twelve levels of V to Ni in five semiconductors, none an oxide or halide, lay 0.2 eV too near the valence band on average and up to 0.75."}, "notes": ["Charges from +3 to −1 were calculated, in a supercell of 48 atoms whose images lie 11.3 Å apart. There, at one k-point, VASP relaxed 23 defect structures with PBEsol, and then, with r²SCAN+rVV10, the best at each charge that the defect held. A relaxation stops, often at its first step in the second functional, once it is predicted to gain under 4 meV more in the first or 8 meV in the second, and that gain is counted. One that runs out of steps may have up to 50 meV left. The size correction (after Kumagai and Oba) uses a static permittivity of 7.9 to 8.1 by axis.", "Where V has a partly filled d or f shell, its levels are less sure, since its structures and spins are r²SCAN's, and a hybrid too can misplace such a shell.", "Only the nearest neighbours are listed, so longer bonds may be left out.", "The remaining notes are on the crystal's structure and ground state.", "The gap in r²SCAN+rVV10 is typically 20 to 30% too narrow, by our tests."], "caution": "Some of these results are doubtful; see the notes after them.", "values": {"host_band_gap_eV": 2.49, "stable_charges": [1, 0], "transition_levels": [{"charges": "+1/0", "above_valence_band_eV": 1.55, "below_conduction_band_eV": 0.95}]}, "structure": {"cell": {"a": 4.259, "c": 5.991}, "sites": [["Mg", "1a", 0, 0, 0], ["Cd", "1c", 0.5, 0.5, 0.5], ["Se", "2g", 0, 0.5, 0.2388]], "relaxed_in": "r²SCAN+rVV10", "starting_structure": "a calculated one, made by putting other elements into a structure from the Materials Project or the Crystallography Open Database and relaxing it with the learned potential PET-OMat"}, "ground_state": {"method": "r²SCAN+rVV10", "program": "our DFT code", "energy_above_hull_meV_per_atom": 14, "magnetic_order": "none"}, "notes_on_the_results": {"notes": ["VASP then ran HSE06 on four of the defect's structures and on the perfect cell, with the atoms held. Those are the states that were stable in r²SCAN or might become so, and the hybrid hasn't tested any other charge. The valence-band top is the perfect cell's highest level, moved by r²SCAN's step from its k-point to the true top, and the gap of 2.5 eV is HSE06's by our DFT code.", "As the Fermi level rises through the gap, the defect's charge goes from +1 to 0. (+1/0) lies 1.55 eV above the valence-band top and 0.95 eV below the conduction-band bottom. No negative state was found to be stable in the gap.", "Counting from the valence-band top, the study from r²SCAN+rVV10's energies, in the same gap, has (+1/0) at 1.73 eV.", "At a charge of +1, with two unpaired electrons and 92% of the atoms' spin on one V, it has 4 Se at 2.46 Å, where Mg had 4 Se at 2.57 Å. At a charge of 0, with three unpaired electrons and 95% of the atoms' spin on one V, it has 4 Se at 2.55 Å, where Mg had 4 Se at 2.57 Å.", "HSE06 often makes so wide a gap too narrow, by a few tenths of an eV or, in the widest, by over 2 eV, so levels may lie further from one edge or both than is given, and one just inside the true gap may be missed."]}, "run_times": {"this_property": ["Our DFT code, r²SCAN single point, 2 runs (4 atoms): 3 s (96 k-points) and 7 s (360 k-points) on 4 vCPUs (Intel Xeon).", "Our DFT code, r²SCAN single point with band energies, 3 runs (4 atoms): from 4 s (96 k-points, bands at 3 k-points) to 7 s (96 k-points, bands at 78 k-points) on 4 vCPUs (Intel Xeon), summing to 16 s.", "Our DFT code, HSE06 single point (4 atoms, 108 k-points): 14 s on 16 vCPUs (Intel Xeon).", "Our DFT code, r²SCAN DFPT Γ-point phonons, permittivity and Born charges with their ground state (4 atoms, 150 k-points, 600-point k-mesh for the field's response in a reduced basis): 3.1 min on 4 vCPUs (Intel Xeon).", "pydefect, finite-size charge corrections, 25 runs: 2 s each on 4 vCPUs, summing to 50 s.", "Its runs, timed or not, include those on the perfect crystal, and the semilocal search for the defect's structures."]}}